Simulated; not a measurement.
{"formula": "Ca2AsI", "space_group": "R-3m", "property": "refractive index and optical absorption", "method": {"name": "r²SCAN+rVV10 by independent particles, moved to HSE06's gap, without excitons, local fields, phonons or spin–orbit coupling", "program": "dft", "known_error": "In our tests on 54 crystals with direct gaps over 1.2 eV, it missed the refractive index measured below the gap by 3% on average, while Abbe numbers were about a quarter too high, and absorption near the edge was often only half the measured."}, "notes": ["If p, d or f levels of I form a band edge, spin–orbit coupling mixes them, which can brighten a weak or forbidden transition, though not one that parity forbids, and can shrink the spread between polarisations.", "The onsets share the error of HSE06's gap. In our tests on 150 semiconductors to which it gave 1 to 4 eV, HSE06 missed the measured gap by 0.3 eV on average, and was up to about 1 eV too narrow in ionic ones.", "Coordinates of k are in the reciprocal axes of the conventional cell.", "The remaining notes are on the crystal's structure and ground state.", "The gap in r²SCAN+rVV10 is typically 20 to 30% too narrow, by our tests."], "structure": {"cell": {"a": 4.361, "c": 22.166}, "sites": [["Ca", "6c", 0, 0, 0.2683], ["As", "3a", 0, 0, 0], ["I", "3b", 0, 0, 0.5]], "relaxed_in": "r²SCAN+rVV10", "starting_structure": "a measured one from the Crystallography Open Database"}, "values": {"refractive_index_at_long_wavelengths": 2.39, "electronic_permittivity": 5.73, "refractive_index_at_589_nm": 2.63, "refractive_index_at_589_nm_by_polarisation": {"across c": 2.65, "along c": 2.59}, "birefringence_at_long_wavelengths": 0.014, "birefringence_at_589_nm": 0.066, "abbe_number": null, "onset_of_direct_absorption_at_1_per_μm_eV": 2.57, "onset_above_band_gap_eV": 0.39, "onset_of_direct_absorption_at_10_per_μm_eV": 2.89, "direct_absorption_at_589_nm_per_μm": 0, "efficiency_of_an_ideal_solar_cell_0.5_μm_thick_by_direct_absorption_percent": 9.2}, "ground_state": {"method": "r²SCAN+rVV10", "program": "dft", "energy_above_hull_meV_per_atom": 0, "magnetic_order": "none"}, "notes_on_the_results": {"notes": ["Every transition is moved up by 0.45 eV, which makes the least direct gap 2.56 eV, as in HSE06. The band gap in HSE06 is 2.18 eV, and without phonons nothing is absorbed between the two.", "The transition across r²SCAN+rVV10's least direct gap, at the zone-boundary point k = (0, 0.5, 1), is weak: its Kane energy 2|p|²/m is 0.96 eV, as a mean over polarisations (1.4 across c and 0.00 along c). The first transition at that point whose mean Kane energy is 1 eV or more lies 1.34 eV higher.", "Some polarisation reaches 1 per μm at 2.56 eV, and at 2.71 eV all of them do, a spread of 0.15 eV. By axis, it is first reached at 2.56 eV across c and 2.71 eV along c.", "Up to 10 eV, the mean ε₂, smoothed, has peaks of 8.1 at 4.3 eV, 7.2 at 6.2 eV and 5.4 at 8.4 eV.", "The mean index rises by 0.3512 from 656 to 486 nm, for an Abbe number of 4.6, which doesn't count, since the crystal absorbs at or near those wavelengths.", "Sunlight (AM1.5G) offers 11.0 mA/cm² above the band gap of 2.18 eV, of which a film 500 nm thick on a mirror, with no reflection at its front, absorbs 5.4 by direct transitions. With only the radiative loss of a perfect absorber with that gap, a film's efficiency would be 9.2%. With so indirect a gap a real film also absorbs with a phonon's help, as silicon does, and could be far more efficient.", "Spin–orbit coupling, which is left out, narrows the band gap by 0.10 eV, but hardly changes the least direct one."]}, "run_times": {"this_property": ["HSE06 single point with band energies (4 atoms, 81 k-points, bands at 4 k-points): 15 s on 16 vCPUs (AMD EPYC).", "r²SCAN+rVV10 single point with independent-particle optics, 2 runs (4 atoms, 196 k-points): 10 s (1 k-point for the optics, 19 empty bands) and 3.1 min (32 empty bands) on 4 vCPUs (AMD EPYC).", "Together these used 17 vCPU-minutes."]}}